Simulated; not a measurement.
{"formula": "CaNi2O4", "space_group": "C2/m", "property": "magnetic ground state among collinear orders", "method": {"name": "r²SCAN+U (U = 2.4 eV on Ni)", "program": "dft", "known_error": "On oxides and halides with a U in our tests, it told rightly whether a magnet has a net moment or is an antiferromagnet in 158 of 184, missed measured ordered moments by 0.3 μB on average, and gave an order to 10 of 11 that really have none. Its competing phases and elements may have used any of our builds. Put on one zero, their energies agreed within 0.13 meV per atom in nine of ten, but about one magnetic run in fifty ended in another state."}, "notes": ["The moments are spins alone, and a site's is that within a sphere whose radius is about 0.4 of its atom's shortest bond.", "A label such as Ni1 counts that element's sites, in the structure's order.", "In our tests on oxides, the gap in r²SCAN with a U missed measured ones by 0.5 eV on average, and was about as often too wide as too narrow."], "caution": "Some of these results are doubtful; see the notes after them.", "values": {"magnetic_order": "ferromagnetic", "kind_of_order_is_decided_in_this_method": true, "net_moment_μB_per_formula_unit": 2.0, "magnetisation_T": 0.3, "site_moments_μB": {"Ni1": 1.01, "Ni2": 1.01, "Ni3": 0.96, "O1": 0.07, "O3": -0.06}, "list_of_orders": [{"order": "parallel spins", "energy_meV_per_magnetic_atom": 0}, {"order": "spins opposed in half of the Ni2–Ni3 pairs at 2.98 Å, none of the Ni1–Ni3 pairs at 3.01 Å and none of the Ni3–Ni3 pairs at 3.15 Å", "energy_meV_per_magnetic_atom": 2.2}, {"order": "spins opposed in half of the Ni2–Ni3 pairs at 2.98 Å, all of the Ni1–Ni3 pairs at 3.01 Å and none of the Ni3–Ni3 pairs at 3.15 Å", "energy_meV_per_magnetic_atom": 2.9}, {"order": "spins opposed in all of the Ni2–Ni3 pairs at 2.98 Å, all of the Ni1–Ni3 pairs at 3.01 Å and none of the Ni3–Ni3 pairs at 3.15 Å", "energy_meV_per_magnetic_atom": 3.0}]}, "structure": {"cell": {"a": 10.256, "b": 6.291, "c": 6.159, "beta": 127.67}, "sites": [["Ca", "4i", 0.3934, 0, 0.6548], ["Ni", "2a", 0, 0, 0], ["Ni", "2c", 0, 0, 0.5], ["Ni", "4e", 0.25, 0.25, 0], ["O", "4i", 0.2259, 0, 0.2151], ["O", "4i", 0.2762, 0, 0.8536], ["O", "8j", 0.0206, 0.1958, 0.7504]], "relaxed_in": "r²SCAN+U (U = 2.4 eV on Ni)", "starting_structure": "a calculated one from the Materials Project"}, "ground_state": {"method": "r²SCAN+U", "program": "dft", "energy_above_hull_meV_per_atom": 98}, "notes_on_the_results": {"notes": ["By their coarse meshes of k-points, the list's energies can be several meV off.", "Another structure of this formula, one from the Materials Project in space group Pnma, lies 88 meV per atom below the crystal.", "This is the lowest state found from 20 collinear starts. The list's distances and energies, per Ni, are from rougher runs with fewer k-points, on the structure relaxed from parallel spins. With the full k-points, and relaxed only where that promised a gain, the best other state lies 2.2 meV per Ni higher. The list leaves out further states, from +3.2 up.", "The electrons with a U may settle in several states, and this is the lowest that a search found in this cell."]}}